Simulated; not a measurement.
{"formula": "Y2O3", "space_group": "Pnma", "property": "surface energy and band edges", "of": {"face": "(1 0 2)", "termination": "Y, with O at 0.10 Å, O at 0.99 Å, Y at 1.28 Å and 2 O at 1.99 Å beneath it as cut"}, "method": {"name": "r²SCAN on a slab, with HSE06 for the band edges that are marked so", "program": "dft", "known_error": "In our tests on ten faces, ionisation energies were on average 0.4 eV off in HSE06 and 0.8 in r²SCAN, and up to 1.1 and 1.7 too low (MgO), and seven faces' affinities 0.3 and 0.4 eV off on average, and up to 0.9 and 1.2; the surface energy is untested."}, "notes": ["The band edges are the crystal's own, and leave out the face's states in the gap.", "The cut isn't flat, but goes round some atoms.", "The cut breaks 27.4 Y–O (2.31 to 2.67 Å) bonds per nm², for the two new faces together.", "The slab is bare and stoichiometric. A learned potential (PET-OMat) chose its cut and starting positions, from which r²SCAN relaxed it, with its middle held. A reconstruction may have been missed.", "The remaining notes are on the crystal's structure and ground state.", "The gap in r²SCAN is typically 20 to 30% too narrow, by our tests."], "caution": "The crystal's structure or ground state is in some doubt; see the notes after the results.", "values": {"surface_energy_J_per_m2": 1.28, "ionisation_energy_eV": 4.77, "electron_affinity_eV": 1.47, "ionisation_energy_hse06_eV": 5.38, "electron_affinity_hse06_eV": 1.1, "gap_at_face_eV": 3.14, "empty_surface_states_below_conduction_bottom_eV": 0.16, "tensile_surface_stress_averaged_over_directions_N_per_m": -0.6, "outer_atoms_move_out_from_slab_middle_A": {"Y": -0.33}}, "measured": ["Measured on Y2O3 (Ia-3): electron affinity 1.84 eV.", "Measured on Y2O3 (cubic, Ia-3): mean surface energy 1.66 J/m² (surface enthalpy)."], "structure": {"cell": {"a": 5.975, "b": 3.315, "c": 12.926}, "sites": [["Y", "4c", 0.1822, 0.25, 0.198], ["Y", "4c", 0.2594, 0.25, 0.9492], ["O", "4c", 0.0255, 0.25, 0.3916], ["O", "4c", 0.1287, 0.25, 0.7806], ["O", "4c", 0.3614, 0.25, 0.5631]], "relaxed_in": "r²SCAN", "starting_structure": "a calculated one from the Materials Cloud three-dimensional crystals database, as copied in the data set Massive Atomic Diversity", "slab": {"atoms": 100, "thickness_A": 21.9, "surface_cell": {"a": 3.31, "b": 17.6, "gamma": 90.0}}}, "ground_state": {"method": "r²SCAN", "program": "dft", "energy_above_hull_meV_per_atom": 101, "magnetic_order": "none"}, "notes_on_the_results": {"notes": ["The remaining notes are on the crystal's structure and ground state.", "The crystal lies 101 meV per atom above another structure of this formula, a measured one (COD 1513300) in space group Ia-3."]}, "run_times": {"this_property": ["The learned potential PET-OMat, first guess at the structure, which DFT may not use (20 atoms): 13 s on 4 vCPUs (AMD EPYC).", "The learned potential PET-OMat, screening and relaxations of candidate slabs, 3 runs (at most 128 atoms): from 90 s (1 face) to 8.3 min (16 faces) on 16 vCPUs, summing to 13 min.", "r²SCAN relaxation in a fixed cell (40 atoms, 10 k-points, cell with vacuum, 6 steps): 36 s on 4 vCPUs (AMD EPYC 9R45).", "r²SCAN relaxation in a fixed cell, 5 runs (cell with vacuum): from 22 s (60 atoms, 5 k-points, 7 steps) to 55 s (60 atoms, 10 k-points, 6 steps) on 16 vCPUs, summing to 2.7 min.", "r²SCAN single point, 6 runs: from 17 s (20 atoms, 70 k-points) to 47 s (40 atoms, 14 k-points, cell with vacuum) on 4 vCPUs (Intel Xeon), summing to 2.7 min.", "r²SCAN single point, 6 runs (cell with vacuum): from 8 s (40 atoms, 14 k-points) to 78 s (60 atoms, 14 k-points) on 16 vCPUs, summing to 3.0 min.", "r²SCAN single point with band energies, 3 runs (14 k-points, bands at 23 k-points, cell with vacuum): from 32 s (60 atoms) to 2.6 min (100 atoms) on 16 vCPUs, summing to 4.1 min.", "r²SCAN single point with band energies, 2 runs (20 atoms, bands at 1 k-point): 17 s (24 k-points) and 17 s (30 k-points) on 4 vCPUs (Intel Xeon).", "HSE06 single point with band energies (20 atoms, 24 k-points, bands at 2 k-points): 25 s on 16 vCPUs (Intel Xeon).", "HSE06 single point, 3 runs (4 k-points, cell with vacuum): from 19 s to 1.8 min (both of those: 40 atoms) on 16 vCPUs, summing to 3.9 min.", "Together these used 7.4 vCPU-hours.", "These runs were for 3 cuts of its faces together."]}}